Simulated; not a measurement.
{"formula": "Rh3Bi2S2", "space_group": "C2/m", "property": "Seebeck coefficient against doping and temperature", "of": {"carriers": "holes"}, "method": {"name": "Boltzmann equation at a constant relaxation time, on HSE06's bands with spin–orbit coupling, as our own script fitted them to its levels and r²SCAN's", "program": "The DFT code and BoltzTraP2 26.3.1", "known_error": "In our tests on five undoped semimetals at 300 K, it had the wrong sign in two, and missed the measured coefficients by 8 to 79 μV/K, while it gave another, Fe₂VAl, a false gap of about 1 eV. In later tests with the DFT code on ScAs and WSi₂, whose bands overlap by over 1 eV, it had the right signs, and missed their small coefficients by up to 7 μV/K. Our only test on a doped crystal whose bands overlap by over 0.1 eV in r²SCAN was Cu₃SbSe₄, which is really a semiconductor, and there it missed measured coefficients by up to 370 μV/K."}, "notes": ["Each mass is that of one parabolic band with as many holes and the same conductivity or Seebeck coefficient. Those are of the holes alone, and count the undoped crystal's own among them.", "The values without an axis are for grains of all orientations side by side. In so low a symmetry the axes are the conductivity's principal ones, which are found anew at each doping and temperature.", "While one sign of carrier conducts, the coefficient depends on how the relaxation time changes with energy, and not on its length. The second set of values has scattering in proportion to the density of states, which in doped crystals missed measurements by more, nearly always falling short, and sometimes had the wrong sign. Among undoped semimetals it had the measured sign in CoSi, NbP, NbAs, TaAs and ScAs, but on r²SCAN's bands not in Fe₂VAl.", "Doping only moves the Fermi level in the static crystal's bands, which is crude at 10²¹ per cm³. Phonon drag and polarons are left out, and whether the crystal can be so doped or so heated isn't calculated."], "caution": "Some of these results are doubtful; see the notes after them.", "structure": {"cell": {"a": 11.357, "b": 8.442, "c": 7.993, "beta": 132.8}, "sites": [["Rh", "4e", 0.25, 0.25, 0], ["Rh", "4g", 0, 0.2275, 0], ["Rh", "4i", 0.2336, 0, 0.7469], ["Bi", "4i", 0.0037, 0, 0.2514], ["Bi", "4i", 0.4874, 0, 0.2237], ["S", "8j", 0.2259, 0.2689, 0.6918]], "relaxed_in": "r²SCAN", "starting_structure": "a calculated one from the Materials Project"}, "values": {"seebeck_coefficient_microvolt_per_K": null}, "ground_state": {"method": "r²SCAN", "program": "dft", "energy_above_hull_meV_per_atom": 11, "magnetic_order": "none"}, "notes_on_the_results": {"notes": ["The fit to HSE06's levels misses by more than our check allows. So the figures are only a guide, and aren't counted as this crystal's values.", "The bands are r²SCAN's, corrected by a fit to HSE06's own levels at 61 k-points. Near the edges the fit misses a point that is left out of it by about 43 meV, on average.", "The bands have an overlap of 0.63 eV, against an overlap of 0.49 eV in r²SCAN with spin–orbit coupling. A narrow gap or an overlap can change much with the method, and these results with it. HSE06 was made self-consistent on a thin k-mesh, which can widen a narrow gap by about 0.05 eV.", "Within 0.3 eV of their top, the valence bands have maxima at Γ (one valley) and at a point near k = (0.07, 0.24, 0.38) (4 valleys, 0.03 eV lower). Here k is in the reciprocal axes of the conventional cell. Near the valence band's top the fit misses one of HSE06's own levels by 49 meV, so a valley there may be only the fit's, and the holes' masses and coefficients may be well off. Valleys with a barrier of under 15 meV between them count as one.", "BoltzTraP2 interpolated the bands from 821 k-points that symmetry leaves distinct, and misses further points in and around the overlap by about 6 meV.", "If the real crystal has a gap, even HSE06 may leave it too narrow or closed, since the structure was relaxed without one, which can move the bonds that set it.", "The undoped crystal's own electrons and holes change the coefficient by 10 μV/K or more up to 10²¹ per cm³ at 300 K, up to 10²¹ at 600 K and up to 10²¹ at 900 K, and the second set's often at heavier doping and lower temperature too. Those values hang on the overlap, and on giving electrons and holes the same relaxation time.", "The undoped values hang on the overlap, and the coefficient above all on the assumption that electrons and holes have the same relaxation time. At 300 K the two sets disagree even in its sign, so the bands alone don't settle it.", "The highest power factor is sought among the dopings of 10¹⁷ to 10²¹ per cm³ that give the coefficient the carriers' own sign, and leave the Fermi level within 0.5 eV of the overlap. At 300, 600 and 900 K it is still rising at one of those limits. At 300, 600 and 900 K its coefficient is under 100 μV/K in size, so the carriers' own conduction of heat would leave a poor thermoelectric.", "The remaining notes are on the crystal's structure and ground state.", "Spin–orbit coupling takes the ground state's density of states at the Fermi level from 0.30 to 0.38 per eV per atom."]}, "run_times": {"this_property": ["r²SCAN+SOC single point with band energies, 18 runs (14 atoms, 192 k-points): from 35 s (bands at 7 k-points) to 74 s (bands at 73 k-points) on 16 vCPUs (AMD EPYC), summing to 18 min.", "Gaussian-process model of a hybrid's correction to the bands, 5 runs: 2 to 3 s each on 4 vCPUs (Intel Xeon), summing to 13 s.", "HSE06+SOC single point with band energies, 5 runs (14 atoms, 16 k-points, light settings): from 89 s to 1.7 min (both of those: bands at 12 k-points) on 32 vCPUs (AMD EPYC), summing to 7.9 min.", "BoltzTraP2, band interpolation and Boltzmann transport (14 atoms, 13 bands, 821 irreducible k-points): 28 s on 4 vCPUs (Intel Xeon).", "BoltzTraP2, band interpolation and search for valleys (14 atoms, 13 bands, 821 irreducible k-points): 27 s on 4 vCPUs (Intel Xeon).", "Together these used 9.1 vCPU-hours."]}}